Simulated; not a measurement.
{"formula": "LaPtSi2", "space_group": "Cmcm", "property": "plasma frequency and Fermi velocity", "method": {"name": "r²SCAN", "program": "The DFT code and BoltzTraP2 26.3.1", "known_error": "In our tests on 28 metals, its plasma frequencies missed the measured ones by 13% in the median and were mostly too high, most of all in the magnets Fe and FeSn, at 1.7 and 2.6 times the measured."}, "notes": ["BoltzTraP2 interpolated the bands from 1519 irreducible k-points. The sums over the Fermi surface are at 300 K, without spin–orbit coupling. The plasma frequency is Drude's, unscreened. All electrons are taken to have one mean free path λ, which isn't calculated. Correlations that make electrons heavier are left out."], "caution": "Some of these results are doubtful; see the notes after them.", "values": {"plasma_frequency_eV": 4.49, "rms_fermi_velocity_1e5_m_per_s": 6.89, "resistivity_times_mean_free_path_1e-16_ohm_m2": 17.6, "lowest_plasma_frequency_eV": 3.34, "highest_plasma_frequency_eV": 5.04, "resistivity_times_mean_free_path_along_best_axis_1e-16_ohm_m2": 14.6, "resistivity_times_mean_free_path_along_worst_axis_1e-16_ohm_m2": 29.0}, "structure": {"cell": {"a": 4.366, "b": 16.894, "c": 4.271}, "sites": [["La", "4c", 0, 0.1057, 0.25], ["Pt", "4c", 0, 0.3192, 0.25], ["Si", "4c", 0, 0.4637, 0.25], ["Si", "4c", 0, 0.751, 0.25]], "relaxed_in": "r²SCAN", "starting_structure": "a calculated one from the Materials Project"}, "ground_state": {"method": "r²SCAN", "program": "dft", "energy_above_hull_meV_per_atom": 0, "magnetic_order": "none"}, "notes_on_the_results": {"notes": ["The plasma frequency is 5.04 eV along a, 4.88 along c and 3.34 along b, with a root mean square of 4.49.", "The resistivity times λ is 14.6 × 10⁻¹⁶ Ω m² along c, 14.8 along a and 29.0 along b, with a harmonic mean of 17.6.", "A check of the slopes at some points suggests that the interpolation makes the plasma frequency about 3% too low."]}, "run_times": {"this_property": ["r²SCAN single point with band energies (8 atoms, 270 k-points, bands at 88 k-points): 10 s on 4 vCPUs (AMD EPYC).", "r²SCAN single point with band energies, 6 runs (8 atoms, 270 k-points): from 4 s (bands at 224 k-points) to 43 s (bands at 1,519 k-points) on 16 vCPUs, summing to 81 s.", "BoltzTraP2, band interpolation and Boltzmann transport, 4 runs (8 atoms, 5 bands): from 5 s (88 irreducible k-points) to 14 s (1,519 irreducible k-points) on 4 vCPUs (AMD EPYC), summing to 32 s.", "Together these used 24 vCPU-minutes."]}}